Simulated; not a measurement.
{"formula": "AgGa2S4", "space_group": "P-42m", "property": "band gap", "method": {"name": "HSE06, without phonons or spin–orbit coupling", "program": "dft", "known_error": "In our tests HSE06 and r²SCAN disagreed on which magnets are half-metals, as on Co₂MnSi and Co₂FeSi, and we have no test of one spin's gap against measurement."}, "notes": ["HSE06 exaggerates a metal's splitting of the spins, and can make a half-metal of one that really has no such gap, or no moments.", "The calculation keeps the crystal's symmetry, so it could miss a gap that needs orbitals or charges to order, or atoms to pair."], "caution": "Some of these results are doubtful; see the notes after them.", "structure": {"cell": {"a": 5.063, "c": 6.052}, "sites": [["Ag", "1a", 0, 0, 0], ["Ga", "2f", 0.5, 0, 0.5], ["S", "4n", 0.2669, 0.2669, 0.2669]], "relaxed_in": "r²SCAN", "starting_structure": "a calculated one from the Alexandria database"}, "values": {"band_gap_eV": 0.0, "gap_of_one_spin_eV": 3.11, "sizes_of_the_largest_moments_within_atomic_spheres_μB": {"S": 0.15, "Ag": 0.12}}, "ground_state": {"method": "r²SCAN", "program": "dft", "energy_above_hull_meV_per_atom": 98, "band_gap_eV": 0.0, "magnetic_order": "ferromagnetic", "kind_of_order_is_decided_in_this_method": false}, "notes_on_the_results": {"notes": ["It is a half-metal in HSE06: the majority spin has a gap of 3.11 eV, with the Fermi level about 0.2 eV above the gap's lower edge.", "In r²SCAN it isn't a half-metal.", "HSE06's run for the gap ends with other moments than the ground state's: the net moment per formula unit goes from 0.39 to 1.00 μB.", "The remaining notes are on the crystal's structure and ground state.", "The magnetic order is undecided, since no order with opposed spins was tried. DFT often gives a metal weak moments that the real one lacks, so this one's may not be real."]}, "run_times": {"this_property": ["HSE06 single point with band energies (7 atoms, 108 k-points, bands at 9 k-points, spin-polarised): 43 s on 16 vCPUs (AMD EPYC).", "PBEsol+U single point (7 atoms, 3×3×3 k-mesh, spin-polarised): 5 s on 4 vCPUs (AMD EPYC).", "HSE06 single point (7 atoms, 108 k-points, spin-polarised): 22 s on 16 vCPUs (AMD EPYC).", "Together these used 18 vCPU-minutes."]}}